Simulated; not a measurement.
{"formula": "TiSnF6", "space_group": "P2/c", "property": "electric field gradients and quadrupole couplings", "method": {"name": "r²SCAN+rVV10", "program": "dft", "known_error": "In our tests on 74 crystals, 83 quadrupole couplings of various elements lay typically 10% from the measured ones, and within 25% four times in five, though small ones can be far off."}, "notes": ["The gradients are for atoms at rest. Vzz is the tensor's principal value of largest size. A coupling is the size of eQVzz/h, for the isotope's tabulated quadrupole moment Q (Stone, IAEA, INDC(NDS)-0833, 2021). A site's number counts its element's sites in the structure's order.", "Spin–orbit coupling is left out, which can move the gradients at and beside Sn. In our tests it moved some heavy elements' by next to nothing, and Bi's in Bi₂Se₃ by over half.", "The remaining notes are on the crystal's structure and ground state.", "The gap of a halide in r²SCAN+rVV10 is typically 25 to 35% too narrow, by our tests."], "caution": "The crystal's structure or ground state is in some doubt; see the notes after the results.", "values": {"sites": {"Ti": {"Vzz_1e21_V_per_m2": 4.55, "asymmetry": 0.06, "Vzz_axis": "towards a neighbouring F", "isotope": "49Ti", "quadrupole_coupling_size_MHz": 27.2, "highest_NQR_line_MHz": 5.83}, "Sn": {"Vzz_1e21_V_per_m2": -15.9, "asymmetry": 0.45}, "F1": {"Vzz_1e21_V_per_m2": 4.26, "asymmetry": 0.57}, "F2": {"Vzz_1e21_V_per_m2": 7.89, "asymmetry": 0.26}, "F3": {"Vzz_1e21_V_per_m2": 8.28, "asymmetry": 0.55}}}, "structure": {"cell": {"a": 6.61, "b": 5.422, "c": 9.391, "beta": 133.08}, "sites": [["Ti", "2e", 0, 0.0433, 0.25], ["Sn", "2f", 0.5, 0.3472, 0.25], ["F", "4g", 0.1638, 0.2719, 0.4401], ["F", "4g", 0.1715, 0.2149, 0.938], ["F", "4g", 0.3102, 0.0434, 0.2719]], "relaxed_in": "r²SCAN+rVV10", "starting_structure": "a guess, made by putting other elements into another crystal's structure, and relaxing or resizing it with learned potentials"}, "ground_state": {"method": "r²SCAN+rVV10", "program": "dft", "energy_above_hull_meV_per_atom": 31, "magnetic_order": "none"}, "notes_on_the_results": {"notes": ["The remaining notes are on the crystal's structure and ground state.", "The crystal lies 31 meV per atom above another structure of this formula, one from our own calculations in space group P-1."]}, "run_times": {"this_property": ["r²SCAN+rVV10 single point with electric field gradients (16 atoms, 160 k-points): 11 s on 16 vCPUs (Intel Xeon)."]}}